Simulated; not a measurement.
{"formula": "C8H10FN3O5", "space_group": "P2_1", "property": "spin–orbit splittings at the band edges", "method": {"name": "r²SCAN with spin–orbit coupling", "program": "dft", "known_error": "In our tests on 11 semiconductors with no atom heavier than tellurium, r²SCAN's split-off energies were typically 5% under the measured ones (in Carrier and Wei, arXiv:cond-mat/0403409), while its gaps are usually too narrow, and its spin splittings have had only one test against measurement (Sakano et al., arXiv:1205.3005)."}, "notes": ["The bands, and so the gap, were made self-consistent with spin–orbit coupling, with no atom moved.", "Coordinates of k are in the reciprocal axes of the conventional cell.", "The remaining notes are on the crystal's structure and ground state.", "In a crystal of molecules, the gap in r²SCAN+rVV10 was typically 35 to 45% narrower than by G₀W₀ in our tests."], "values": {"r²SCAN_gap_without_the_coupling_eV": 3.35, "r²SCAN_gap_with_the_coupling_eV": 3.36, "valence_top_at": "zone-boundary point k = (0.5, 0, −0.5)", "conduction_bottom_at": "near k = (0.5, 0.06, −0.04)", "valence_spin_splitting_meV": 0, "valence_spin_splitting_coefficient_α_eV_Å": "under 0.05", "conduction_spin_splitting_meV": 0, "conduction_spin_splitting_coefficient_α_eV_Å": "under 0.05"}, "structure": {"cell": {"a": 4.734, "b": 10.743, "c": 9.391, "beta": 98.61}, "sites": [["C", "2a", 0.1122, 0, 0.366], ["C", "2a", 0.1643, 0.028, 0.8904], ["C", "2a", 0.1967, 0.0948, 0.2604], ["C", "2a", 0.2517, 0.402, 0.2016], ["C", "2a", 0.253, 0.3647, 0.0524], ["C", "2a", 0.243, 0.772, 0.3858], ["C", "2a", 0.3382, 0.0184, 0.1527], ["C", "2a", 0.3478, 0.9024, 0.3667], ["H", "2a", 0.0075, 0.5065, 0.323], ["H", "2a", 0.0949, 0.4599, 0.6777], ["H", "2a", 0.0564, 0.7538, 0.3042], ["H", "2a", 0.179, 0.7641, 0.4923], ["H", "2a", 0.2624, 0.1002, 0.5341], ["H", "2a", 0.3503, 0.1617, 0.3152], ["H", "2a", 0.4139, 0.3001, 0.0266], ["H", "2a", 0.4996, 0.175, 0.7206], ["H", "2a", 0.5086, 0.0687, 0.1117], ["H", "2a", 0.4726, 0.424, 0.5493], ["O", "2a", 0.0888, 0.0511, 0.5019], ["O", "2a", 0.3517, 0.1028, 0.8725], ["O", "2a", 0.4255, 0.3667, 0.3028], ["O", "2a", 0.4462, 0.9118, 0.2277], ["O", "2a", 0.4578, 0.681, 0.3773], ["N", "2a", 0.0304, 0.4817, 0.2191], ["N", "2a", 0.0685, 0.403, 0.9472], ["N", "2a", 0.1351, 0.9826, 0.0256], ["F", "2a", 0.0353, 0.6632, 0.8074]], "relaxed_in": "r²SCAN+rVV10", "starting_structure": "a measured one from the Crystallography Open Database"}, "ground_state": {"method": "r²SCAN+rVV10", "program": "dft", "energy_above_hull_meV_per_atom": 286, "magnetic_order": "none"}, "notes_on_the_results": {"notes": ["Without the coupling, neither edge is a threefold level that lies clear of the other bands, so no split-off energy is given.", "Spins at the valence edge: the band's two branches lie within 1 meV of each other. Near the zone-boundary point k = (0.5, 0, −0.5) they have no splitting that is linear in k, or one with a coefficient under 0.05 eV Å. The fit gives about 0.005, which is too small to be resolved here.", "Spins at the conduction edge: the band's two branches lie within 1 meV of each other. Near the zone-boundary point k = (0.5, 0, 0) they have no splitting that is linear in k, or one with a coefficient under 0.05 eV Å.", "The remaining notes are on the crystal's structure and ground state.", "Its volume ends 7% smaller than in the measured structure from which it began. The calculation leaves out thermal and zero-point expansion."]}, "run_times": {"this_property": ["r²SCAN single point, 2 runs (54 atoms): 5 s (24 k-points) and 11 s (84 k-points) on 16 vCPUs (AMD EPYC).", "r²SCAN single point with band energies, 3 runs (54 atoms, 24 k-points): from 8 s (bands at 17 k-points) to 23 s (bands at 81 k-points) on 16 vCPUs (AMD EPYC), summing to 46 s.", "r²SCAN+SOC single point with band energies (54 atoms, 24 k-points, with a search for the band edges over many further k-points): 77 s on 16 vCPUs (AMD EPYC).", "Together these used 37 vCPU-minutes."]}}